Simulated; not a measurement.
{"property": "core-level binding energies and their shifts (XPS)", "surface": "hydroxylated monoclinic ZrO₂(-111), with 4.5 bridging OH per nm²", "species": "NH3 (ammonia), adsorbed whole. Its N is bonded to 1 Zr of the surface. It donates 1 hydrogen bond. Within the slab 1 Zr–O bond opened.", "structure_from": "r²SCAN+rVV10 in our DFT code relaxed it, after a search with a learned potential. It's the lowest structure found in which the adsorbate stays whole, and its reactions, which may lead lower, weren't searched for. In that functional it lies at -1.26 eV from the clean slab and the free adsorbate.", "series": ["Core levels after adsorption of the hydrides of C, N, O and F on hydroxylated monoclinic ZrO₂(-111), with 4.5 bridging OH per nm², changing the element", "Core levels after adsorption of the hydrides of group 15 on hydroxylated monoclinic ZrO₂(-111), with 4.5 bridging OH per nm², changing the element", "Core levels after adsorption of ammonia and the methylamines on hydroxylated monoclinic ZrO₂(-111), with 4.5 bridging OH per nm², changing the number of methyl groups", "Core levels after adsorption of ammonia and the primary amines, RNH2, on hydroxylated monoclinic ZrO₂(-111), with 4.5 bridging OH per nm², changing the group R", "Core levels after adsorption of NHx on hydroxylated monoclinic ZrO₂(-111), with 4.5 bridging OH per nm², changing the number of H", "Core levels after adsorption of NH3 on hydroxylated crystalline oxides, changing the oxide", "Core levels after adsorption of NH3 on monoclinic ZrO₂(-111), changing how the surface is ended"], "slab": "The slab was cut from the bulk crystal, with 3 trilayers, of which the lowest is held. Water was split on it, at places that were sought with the learned potential PET-MAD and ranked in r²SCAN+rVV10. Its back has the same ending, which is held too. Here its cell has 15 H, 78 O, 36 Zr and N in all, on 1.33 nm², which makes 0.75 of the added species per nm². Every OH bridges two Zr, whereas half of those on the like face of HfO₂ are terminal, so the two differ in their sites as well as their cation.", "definition": "A binding energy is the energy that takes one electron out of that atom's core shell, with the other electrons relaxed and the nuclei held, as in the main line of an X-ray photoelectron spectrum (XPS). It counts from the clean face's vacuum level, with the substrate's own lines held where they are on the clean face, as spectra are aligned in practice. A measured spectrum counts from the sample's Fermi level, and so lies several eV lower, so it's the distances between the lines here, the substrate's included, that compare with one. A shift is this line less the other, so that a positive one is a higher binding energy. Its initial-state part is the change in the depth of the shell's Kohn–Sham level without a hole, and its final-state part is the rest, which is negative where the hole is better screened. Satellites, multiplets and vibrations are left out.", "method": "Plane-wave PAW DFT in VASP 6.6.1, in r²SCAN, HSE06 and PBEsol, all on that one structure, with a cutoff of 450 eV, real-space projectors, Gaussian smearing of 0.05 eV, the Γ point, and the Coulomb kernel cut off across the vacuum. The PAW files are H, O, Zr_sv and N_GW. Each energy is the difference of two self-consistent total energies, with and without the hole (ΔSCF). The hole is spherical and has no spin, and the rest of the core is frozen. The runs have no spin. The electron leaves the slab. Our own classical correction turns the thin slab, with a hole in every cell, into a thick solid with one hole. It treats the hole as a charge in a layered dielectric (after Komsa and Pasquarello, Phys. Rev. Lett. 110, 095505, 2013), whose permittivity is the slab's own answer to a field in r²SCAN. With a hole the bands' fillings are held, with few or no empty bands, so VASP's warnings of too few bands and of their order are expected. The energy is minimised until a step gains under 3 meV, or for at most 16 steps (twice, if those still gain over 30), in PBEsol from the ground state's orbitals, and then in each other functional from the last one's. That aims at the state which grows out of the ground state, though where the hole pulls an empty level down, electrons can drift into it. Charges are Bader's, from critic2, and count the hole's own. They're only a rough guide to a shift, since a hole makes its atom's basin swell, and the border between two atoms of one element moves easily. So a species' gain of Bader electrons overstates what the hole draws from the slab, most of all where its atom is bonded to the surface. A bond here is a distance within about 0.4 Å of the sum of two covalent radii.", "scale": "The calculation gives only differences, so each functional is made to match one measured line of each element, which no shift depends on: N 1s at 405.52 eV in NH3 gas (as given by Jana and Herbert, 2023); Zr 3d5/2 at 178.8 eV from the Fermi level in zirconium (as given by the X-Ray Data Booklet), with HSE06 made to match r²SCAN on ZrCl4 gas instead; O 1s at 539.9 eV in H2O gas (as given by Ozaki et al., 2016). ", "known_errors": "Our lab check was on OH, water and small molecules on oxides, half of them on TiO₂. r²SCAN missed 14 measured shifts between two lines of one element in one sample by 0.30 eV on average, or 11% of their mean size (HSE06 by 0.31 eV and PBEsol by 0.29 eV), and by 1.1 at most, and had the right sign in 14 of the 14 of 0.2 eV or more. It missed 4 distances between lines of unlike elements by 0.34 eV on average, or 0.16% (HSE06 by 0.26 eV and PBEsol by 0.53 eV), and by 0.5 at most. That met our own marks. It had no case like this one, with such a species on this sort of substrate, so these values' errors may be larger. A transition metal's own line in a compound is less sure: r²SCAN missed 6 measured shifts of Ti, Cr, Fe and Co between gases by 0.45 eV on average, or 18% (HSE06 by 0.30 eV). The scale of Zr is set in a metallic crystal, and carries over to other materials less well. On such scales r²SCAN's binding energies of gases were off from measurements by -0.1 to +0.1 eV for Sn, -1.2 to -0.3 eV for Ti, -1.1 to -0.3 eV for Cr, +0.3 to +0.4 eV for Fe and +0.2 to +0.9 eV for Co (at most 0.3%), and no other element was tested. A distance between such a line and another element's has that error too, and shifts between like compounds should be surer. On the molecules by which we chose the PAW files, r²SCAN's shifts differed on average from those of all-electron PySCF, whose whole core relaxes, by 0.04 eV for N (1%; 8 molecules; 0.02 eV in the final-state part alone), 0.05 eV for Zr (2%; 4 molecules; 0.05 eV in the final-state part alone) and 0.03 eV for O (2%; 8 molecules; 0.05 eV in the final-state part alone). In tests on a few insulators and semiconductors, a line moved by 0.03 eV on average and 0.16 at most with the holes twice as far apart, at the same coverage (21 holes, in PBEsol); by 0.03 eV on average and 0.10 at most with a thicker slab (9 holes, in PBEsol); by 0.01 eV on average and 0.08 at most with a finer k-mesh (15 holes, in PBEsol); by 0.03 eV on average and 0.13 at most with a cutoff of 600 eV and exact projectors (9 holes, in r²SCAN). Between our thin slabs of one compound, the distance of the substrate's own lines from each other varies by up to about 0.4 eV (0.7 in SrTiO₃). No shift of a surface species from a free molecule was checked against measurements, and such a one also has the error of the face's vacuum level. The lines are for this coverage, and include the field of the species in the other cells. In three PBEsol tests outside metals, a quarter of the coverage moved a line by 0.14 to 0.37 eV, or 14 to 27% of the species' change to the vacuum level. A line also depends on its structure: bonds 0.02 Å shorter moved one molecule's Hf 4f by 0.22 eV.", "substrate": {"about": "Its own lines are of a hole on one atom near the clean slab's middle, which is only 5 Å under its outermost atoms, moved by their initial-state shifts to the mean of that element's atoms there.", "binding_energy_eV": {"Zr 3d5/2": {"r²SCAN": 186.1, "HSE06": 186.12, "PBEsol": 185.78}, "O 1s": {"r²SCAN": 534.66, "HSE06": 534.63, "PBEsol": 534.83}}, "standard_deviation_of_those_atoms'_levels_in_r²SCAN_eV": {"Zr": 0.05, "O": 0.22}, "electronic_permittivity_in_the_slab's_middle_in_r²SCAN": 4.9, "change_of_the_vacuum_level_from_the_clean_face's_in_r²SCAN_eV": -0.24}, "lines": [{"line": "N 1s", "atom": "N1", "which_is": "N in NH3, bonded to 3 H, and to Zr of the surface", "atoms_like_it_with_itself": 1, "bond_lengths_ang": {"H": [1.01, 1.02, 1.03], "surface Zr": [2.4]}, "hydrogen_bonds": ["donated to O, 1.98 Å from the H"], "height_over_the_clean_face's_outermost_heavy_atom_ang": 0.7, "binding_energy_eV": {"r²SCAN": 404.36, "HSE06": 404.4, "PBEsol": 404.3}, "shifts": [{"from": "free NH3's N bonded to 3 H", "eV": {"r²SCAN": -1.16, "HSE06": -1.12, "PBEsol": -1.22}, "initial-state_part_in_r²SCAN_eV": 0.81, "final-state_part_in_r²SCAN_eV": -1.97}], "in_r²SCAN": {"bader_charge_without_and_with_the_hole_e": [-1.32, -1.32], "species'_gain_of_bader_electrons_with_the_hole": 0.18, "correction_for_the_hole's_images_already_included_eV": 2.51}}, {"line": "Zr 3d5/2", "atom": "Zr2", "which_is": "surface Zr bonded to 6 O, and to N of the species", "atoms_like_it_with_itself": 1, "bond_lengths_ang": {"O": [2.06, 2.07, 2.11, 2.13, 2.16, 2.29], "species N": [2.4]}, "height_over_the_clean_face's_outermost_heavy_atom_ang": -1.6, "binding_energy_eV": {"r²SCAN": 185.78, "HSE06": 185.77, "PBEsol": 185.49}, "shifts": [{"from": "the substrate's own line", "eV": {"r²SCAN": -0.32, "HSE06": -0.35, "PBEsol": -0.3}, "initial-state_part_in_r²SCAN_eV": -0.46, "final-state_part_in_r²SCAN_eV": 0.14}], "in_r²SCAN": {"bader_charge_without_and_with_the_hole_e": [2.65, 2.71], "correction_for_the_hole's_images_already_included_eV": 2.18}}, {"line": "O 1s", "atom": "O3", "which_is": "surface O bonded to H and Zr", "atoms_like_it_with_itself": 1, "bond_lengths_ang": {"H": [0.96], "Zr": [2.07]}, "hydrogen_bonds": ["accepted from O, 2.08 Å from the H", "accepted from N, 1.98 Å from the H"], "height_over_the_clean_face's_outermost_heavy_atom_ang": 0.4, "binding_energy_eV": {"r²SCAN": 535.49, "HSE06": 535.45, "PBEsol": 535.58}, "shifts": [{"from": "the substrate's own line", "eV": {"r²SCAN": 0.83, "HSE06": 0.82, "PBEsol": 0.75}, "initial-state_part_in_r²SCAN_eV": -0.22, "final-state_part_in_r²SCAN_eV": 1.05}], "in_r²SCAN": {"bader_charge_without_and_with_the_hole_e": [-1.29, -0.84], "correction_for_the_hole's_images_already_included_eV": 2.39}}, {"line": "Zr 3d5/2", "atom": "Zr4", "which_is": "surface Zr bonded to 6 O", "atoms_like_it_with_itself": 1, "bond_lengths_ang": {"O": [1.97, 2.14, 2.15, 2.19, 2.19, 2.2]}, "height_over_the_clean_face's_outermost_heavy_atom_ang": -1.4, "binding_energy_eV": {"r²SCAN": 186.46, "HSE06": 186.51, "PBEsol": 186.13}, "shifts": [{"from": "the substrate's own line", "eV": {"r²SCAN": 0.35, "HSE06": 0.39, "PBEsol": 0.34}, "initial-state_part_in_r²SCAN_eV": 0.25, "final-state_part_in_r²SCAN_eV": 0.1}], "in_r²SCAN": {"bader_charge_without_and_with_the_hole_e": [2.64, 2.68], "correction_for_the_hole's_images_already_included_eV": 2.17}}], "agreement_of_the_functionals": {"shifts_whose_sign_they_agree_on": 4, "shifts_whose_sign_they_disagree_on": 0, "their_mean_span": "0.07 eV, or 11% of the shifts' mean size"}, "clean_face's_top_atoms'_binding_energies_in_r²SCAN_eV": ["O bonded to H and 2 Zr, 0.0 Å deep: 535.68", "O bonded to H and 2 Zr, 0.3 Å deep: 536.22", "Zr bonded to 7 O, 1.2 Å deep: 186.55", "O bonded to 3 Zr, 1.2 Å deep: 534.07", "Zr bonded to 6 O, 1.7 Å deep: 185.88", "O bonded to 4 Zr, 2.6 Å deep: 534.58", "Zr bonded to 7 O, 2.0 Å deep: 186.24", "O bonded to 3 Zr, 1.8 Å deep: 534.34", "O bonded to 3 Zr, 2.8 Å deep: 534.17"], "structure": {"about": "In Å, with z along the outward normal. The atoms with lines are numbered, and the rest of the species and the slab's nearest atoms follow.", "cell_ang": [[11.97, 0.0, 0.0], [-4.981, 11.115, 0.0], [0.0, 0.0, 22.0]], "atoms": ["N1 0.00 0.00 0.00", "Zr2 -0.64 -0.19 -2.30", "O3 2.27 -1.84 -0.38", "Zr4 -6.42 0.10 -2.11", "H -0.70 -0.12 0.73", "H 0.39 0.94 0.08", "H 0.76 -0.67 0.15", "H 3.11 -1.88 0.08", "O -5.37 -0.59 -3.63", "O -0.64 -0.49 -4.34", "Zr 2.47 -1.44 -2.40", "O -1.02 1.83 -2.08", "H 1.40 -3.71 -0.63", "O -1.92 -1.71 -1.60", "O 1.41 0.41 -2.37", "O -7.36 -1.79 -1.76", "O -8.22 0.15 -3.30", "O 0.48 -2.03 -2.30", "O -4.99 1.74 -1.92", "O -7.53 1.93 -1.62", "O -4.77 -0.87 -1.03", "O -2.75 0.29 -3.05", "O 1.47 2.84 -0.98", "H -4.24 -0.22 -0.56", "O 0.89 -4.44 -1.02", "H 1.98 3.45 -0.44", "O 2.94 -3.38 -3.10", "Zr -3.63 -1.69 -2.76", "Zr -2.39 0.42 -5.17", "Zr -6.25 3.50 -2.35", "Zr -0.90 -3.62 -2.00"]}, "run_times": ["the ground state of a slab in VASP, in PBEsol and then r²SCAN and then HSE06, with its answer to a field (130 atoms): 2,565 s on 16 vCPUs (Intel Xeon).", "a core hole of a slab in VASP, in PBEsol and then r²SCAN and then HSE06, 4 runs (130 atoms): 1,948 to 2,320 s each on 16 vCPUs (AMD EPYC, Intel Xeon)."]}